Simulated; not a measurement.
{"formula": "Y6GaAl5", "space_group": "Cmmm", "property": "orbital make-up of the electronic states", "method": {"name": "r²SCAN, with Löwdin's projections of the states", "program": "our DFT code", "known_error": "In our tests on 61 crystals, our DFT code and VASP agreed within 0.05 eV on a centre and 1 point on a share nine times in ten, but another choice of orbitals often changes a share by 10 to 60% of itself, and typically moves a centre by 0.1 eV, or by 0.3 for an early metal's d and 0.7 for a metal's p."}, "notes": ["Our DFT code projects the states on free atoms' orbitals, made orthogonal by Löwdin's method, and our own script averages over energy, so counts and shares are approximate.", "A shell's centre is the mean energy of the middle 80% of its filled states, over all its element's atoms, and its marks are the means around their 10% and 90% points. Its count includes its share of the bonds, so a formally empty shell has one too.", "Energies are from the Fermi level, and states are counted down to −17 eV. A shell may have gaps between its marks, so its centre is a mean and needn't be a level. Weight in a distant band can pull a mark far out, and the centre too.", "Densities of states are of both spins, and are converged to about 5%, except beside narrow peaks and in dips. Those at the Fermi level are averaged over about 0.1 eV, so beside a steep edge they take in its tail.", "The rest of the states lies in shells that aren't named, such as most elements' outer s, or in no orbital, as between the atoms. Most metals' empty p shells aren't projected on, so their neighbours' counts and shares take in part of that weight.", "The d shell of Y is wide enough to take in part of the neighbours' states, so its weight in the filled states and at the Fermi level can be too high."], "values": {"filled_shells": {"Y 4d": {"electrons_per_atom": 2.2, "centre_eV": -2.18, "lower_mark_eV": -5.4, "upper_mark_eV": -0.4}, "Ga 4s": {"electrons_per_atom": 1.2, "centre_eV": -6.59, "lower_mark_eV": -7.7, "upper_mark_eV": -4.1}, "Ga 4p": {"electrons_per_atom": 2.2, "centre_eV": -2.26, "lower_mark_eV": -4.9, "upper_mark_eV": -0.9}, "Al 3p": {"electrons_per_atom": 2.1, "centre_eV": -2.28, "lower_mark_eV": -5.1, "upper_mark_eV": -0.9}}, "states_at_the_fermi_level_per_eV_per_atom": 0.33, "mean_states_per_eV_per_atom_in_ranges_from_the_fermi_level": {"−1.5 to 0 eV": 0.53, "−0.3 to 0 eV": 0.34, "0 to 0.3 eV": 0.36, "0 to 1.5 eV": 0.95}, "shares_at_the_fermi_level_percent": {"Y 4d": 64, "Al 3p": 18, "Ga 4p": 4, "Ga 4s": 1, "the rest": 13}, "states_at_the_fermi_level_per_eV_per_atom_of_its_element": {"Y 4d": 0.42, "Ga 4s": 0.056, "Ga 4p": 0.14, "Al 3p": 0.15}}, "structure": {"cell": {"a": 5.079, "b": 15.245, "c": 7.203}, "sites": [["Y", "4k", 0, 0, 0.2463], ["Y", "8n", 0, 0.3352, 0.2498], ["Ga", "2b", 0.5, 0, 0], ["Al", "2c", 0.5, 0, 0.5], ["Al", "4i", 0, 0.1698, 0], ["Al", "4j", 0, 0.1673, 0.5]], "relaxed_in": "r²SCAN", "starting_structure": "a calculated one from the Alexandria database"}, "ground_state": {"method": "r²SCAN", "program": "our DFT code", "energy_above_hull_meV_per_atom": 59, "magnetic_order": "none"}, "notes_on_the_results": {"notes": ["Within 1.5 eV of the Fermi level the density of states, per eV and atom and averaged over about 0.1 eV, is highest (1.45) at +0.95 eV. Within 1.5 eV of the Fermi level it is lowest (0.31) at +0.05 eV."]}, "run_times": {"this_property": ["Our DFT code, r²SCAN single point with density of states (12 atoms, 320 k-points, 1,764-point k-mesh for the density of states): 36 s on 16 vCPUs (AMD EPYC)."]}}